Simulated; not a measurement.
{"formula": "Ba2InSbTe5", "space_group": "Pnma", "property": "electric field gradients and quadrupole couplings", "method": {"name": "r²SCAN+rVV10", "program": "dft", "known_error": "In our tests on 74 crystals, 83 quadrupole couplings of various elements lay typically 10% from the measured ones, and within 25% four times in five, though small ones can be far off."}, "notes": ["The gradients are for atoms at rest. Vzz is the tensor's principal value of largest size. A coupling is the size of eQVzz/h, for the isotope's tabulated quadrupole moment Q (Stone, IAEA, INDC(NDS)-0833, 2021). A site's number counts its element's sites in the structure's order.", "Spin–orbit coupling is left out, which can move the gradients at and beside In, Sb and Te. In our tests it moved some heavy elements' by next to nothing, and Bi's in Bi₂Se₃ by over half.", "The remaining notes are on the crystal's structure and ground state.", "Without spin–orbit coupling, a narrow gap in r²SCAN+rVV10 of a compound of Sb, Te, Hg or Tl can be too wide as well as too narrow."], "structure": {"cell": {"a": 13.925, "b": 4.596, "c": 20.345}, "sites": [["Ba", "4c", 0.0509, 0.25, 0.1337], ["Ba", "4c", 0.4268, 0.25, 0.1251], ["In", "4c", 0.3228, 0.25, 0.8178], ["Sb", "4c", 0.2683, 0.25, 0.4655], ["Te", "4c", 0.092, 0.25, 0.9628], ["Te", "4c", 0.2595, 0.25, 0.6055], ["Te", "4c", 0.2904, 0.25, 0.2936], ["Te", "4c", 0.3965, 0.25, 0.9487], ["Te", "4c", 0.4992, 0.25, 0.7554]], "relaxed_in": "r²SCAN+rVV10", "starting_structure": "a measured one from the Crystallography Open Database"}, "values": {"sites": {"Ba1": {"Vzz_1e21_V_per_m2": 6.39, "asymmetry": 0.56, "isotope": "137Ba", "quadrupole_coupling_size_MHz": 36.5, "highest_NQR_line_MHz": 19.2}, "Ba2": {"Vzz_1e21_V_per_m2": 3.01, "asymmetry": 0.38, "isotope": "137Ba", "quadrupole_coupling_size_MHz": 17.2, "highest_NQR_line_MHz": 8.79}, "In": {"Vzz_1e21_V_per_m2": 4.9, "asymmetry": 0.74, "isotope": "115In", "quadrupole_coupling_size_MHz": 91.4, "highest_NQR_line_MHz": 14.5}, "Sb": {"Vzz_1e21_V_per_m2": -8.47, "asymmetry": 0.19, "Vzz_axis": "at 17° to its shortest bond (to Te)", "isotope": "121Sb", "quadrupole_coupling_size_MHz": 111, "highest_NQR_line_MHz": 33.1}, "Te1": {"Vzz_1e21_V_per_m2": -39.5, "asymmetry": 0.43}, "Te2": {"Vzz_1e21_V_per_m2": 45.9, "asymmetry": 0.16}, "Te3": {"Vzz_1e21_V_per_m2": -31.5, "asymmetry": 0.78}, "Te4": {"Vzz_1e21_V_per_m2": 15.2, "asymmetry": 0.16}, "Te5": {"Vzz_1e21_V_per_m2": 34.5, "asymmetry": 0.05}}}, "ground_state": {"method": "r²SCAN+rVV10", "program": "dft", "energy_above_hull_meV_per_atom": 0, "magnetic_order": "none"}, "notes_on_the_results": {"notes": ["By Löwdin's projections, Sb's p orbital along the axis of Vzz holds 0.91 electrons, and the two across it 0.87 each on average. These counts move charge from anions to cations, so they compare only between sites with like neighbours, and to about 0.03 electron. In our tests an imbalance of under 0.2 electron followed the gradient poorly."]}, "run_times": {"this_property": ["r²SCAN+rVV10 single point with electric field gradients (36 atoms, 32 k-points): 76 s on 16 vCPUs (AMD EPYC).", "r²SCAN+rVV10 single point (36 atoms, 32 k-points): 88 s on 16 vCPUs (AMD EPYC).", "Together these used 44 vCPU-minutes."]}}